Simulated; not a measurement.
{"formula": "MgAg7Ga2Sn2", "space_group": "Cmmm", "property": "relaxed structure and formation energy", "method": {"name": "r²SCAN", "program": "dft", "known_error": "On alloys and other crystals with few anions or none in our tests, it missed measured formation enthalpies by 0.05 eV per atom and volumes by 1.5% on average. Its competing phases and elements may have used any of our builds. Put on one zero, their energies agreed within 0.13 meV per atom in nine of ten, but about one magnetic run in fifty ended in another state."}, "notes": ["A learned potential took the relaxation's first steps, and DFT finished it. No distortion of lower symmetry was looked for, except any that an order of spins or orbitals brings, so the crystal may be unstable against one.", "The values with spin–orbit coupling rest on a further run, with no atom moved. All the others leave it out.", "The hull is built from a list of measured and predicted phases of these elements, in the same method. Most of those were relaxed by a learned potential and then loosely by DFT, which in a few left the potential's cell as it was.", "In our tests the cohesive energies of 22 transition metals missed by 0.4 eV per atom on average, and a compound carries its elements' errors in proportion.", "The states at the Fermi level are averaged over about 0.1 eV.", "A label such as Ag1 counts that element's sites, in the structure's order.", "Our list of phases has no other structure of this formula, so none was compared.", "r²SCAN puts grey tin, the reference for Sn, about 0.1 eV per atom too far below white tin, the metal (against the real difference in Mehl et al., arXiv:2010.07168). So a metal's formation energy can be about 0.1 eV too high for each Sn atom, as our fit to measured intermetallics also finds, with a wide scatter. That changes its energy above the hull only where elemental Sn is a competing phase."], "caution": "Some of these results are doubtful; see the notes after them.", "structure": {"cell": {"a": 5.863, "b": 5.896, "c": 13.215}, "sites": [["Mg", "2a", 0, 0, 0], ["Ag", "2b", 0.5, 0, 0], ["Ag", "4h", 0.2603, 0, 0.5], ["Ag", "8m", 0.25, 0.25, 0.1553], ["Ga", "4l", 0, 0.5, 0.3175], ["Sn", "4k", 0, 0, 0.3182]], "relaxed_in": "r²SCAN", "before_relaxation": {"source": "a calculated one from the Alexandria database", "space_group": "C2/m", "cell": {"a": 5.899, "b": 5.901, "c": 14.041, "beta": 101.28}, "sites": [["Mg", "2a", 0, 0, 0], ["Ag", "2b", 0, 0.5, 0], ["Ag", "4i", 0.2636, 0, 0.5264], ["Ag", "8j", 0.1806, 0.25, 0.8499], ["Ga", "4i", 0.3681, 0, 0.7153], ["Sn", "4i", 0.1498, 0, 0.3245]]}}, "values": {"formation_energy_eV_per_atom": 0.033, "energy_above_hull_meV_per_atom": 82, "cohesive_energy_eV_per_atom": 2.8, "band_gap_eV": 0.0, "states_at_fermi_level_per_eV_per_atom": 0.33, "unenhanced_sommerfeld_coefficient_mJ_per_K2_per_mol_of_atoms": 0.78, "density_g_per_cm3": 8.41, "volume_Å3_per_atom": 19.03, "magnetic_order": "none", "formation_energy_with_spin_orbit_eV_per_atom": 0.034, "band_gap_with_spin_orbit_eV": 0.0, "states_at_fermi_level_with_spin_orbit_per_eV_per_atom": 0.33, "dimensions_of_bonding": 3, "is_polar": false, "nearest_neighbours_Å": {"Ag–Ga": 2.79, "Ag–Ag": 2.81, "Ag–Sn": 2.85, "Mg–Ag": 2.92}, "neighbours": {"Mg": "12 Ag (8 at 2.92, 2 at 2.93 and 2 at 2.95 Å) [cuboctahedron]", "Ag1": "8 Ag at 2.92 Å and 4 Mg (2 at 2.93 and 2 at 2.95 Å) [cuboctahedron]", "Ag2": "2 Ga at 2.79 Å, 4 Ag (1 at 2.81, 2 at 2.95 and 1 at 3.05 Å) and 2 Sn at 2.85 Å", "Ag3": "2 Mg at 2.92 Å, 6 Ag (2 at 2.92, 2 at 2.93 and 2 at 2.95 Å), 2 Ga at 2.99 Å and 2 Sn at 2.99 Å [cuboctahedron]", "Ga": "6 Ag (2 at 2.79 and 4 at 2.99 Å) and 4 Sn (2 at 2.93 and 2 at 2.95 Å)", "Sn": "6 Ag (2 at 2.85 and 4 at 2.99 Å) and 4 Ga (2 at 2.93 and 2 at 2.95 Å)"}, "lowest_mixture_of_other_formulas": [{"formula": "Ag7Ga2", "space_group": "P-62m", "share_of_atoms": 0.469, "formation_energy_eV_per_atom": -0.014, "structure_is_by_analogy": true}, {"formula": "Mg2Ag6Ga", "space_group": "P4_2/mnm", "share_of_atoms": 0.328, "formation_energy_eV_per_atom": -0.114, "structure_is_from": "Alexandria"}, {"formula": "Sn", "share_of_atoms": 0.167}, {"formula": "Mg2Ga5", "space_group": "I4/mmm", "share_of_atoms": 0.036, "formation_energy_eV_per_atom": -0.137, "structure_is_from": "the Materials Project"}], "energy_above_that_mixture_meV_per_atom": 82}, "notes_on_the_results": {"notes": ["The crystal's relaxation moved far from the starting structure.", "The crystal's relaxation began in space group C2/m with 12 atoms in the primitive cell, and ended within 0.03 Å of the higher symmetry of space group Cmmm.", "The formation energy is relative to hcp Mg, fcc Ag, α-Ga and grey Sn.", "No lower state came from starting with parallel spins."]}, "run_times": {"relaxation_and_ground_state": ["The learned potential PET-MAD, first guess at the structure, which DFT may not use (12 atoms): 12 s on 4 vCPUs (AMD EPYC).", "r²SCAN single point, 2 runs (12 atoms): 21 s (147 k-points, light settings) and 23 s (48 k-points, spin-polarised) on 4 vCPUs (Intel Xeon).", "r²SCAN single point, 2 runs (12 atoms, 147 k-points, spin-polarised, light settings): 9 to 13 s each on 16 vCPUs (Intel Xeon).", "r²SCAN relaxation, 3 runs (12 atoms): from 32 s (392 k-points, 6 steps) to 66 s (192 k-points, 13 steps) on 16 vCPUs (Intel Xeon), summing to 2.2 min.", "r²SCAN single point with band energies (12 atoms, 196 k-points, bands at 282 k-points): 19 s on 16 vCPUs (Intel Xeon).", "r²SCAN single point with density of states (12 atoms, 98 k-points, 784-point k-mesh for the density of states): 17 s on 16 vCPUs (Intel Xeon).", "r²SCAN+SOC single point with density of states (12 atoms, 98 k-points, 784-point k-mesh for the density of states): 58 s on 16 vCPUs (Intel Xeon).", "Together these used 70 vCPU-minutes."]}}